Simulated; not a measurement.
{"formula": "Ba3PbO", "space_group": "Pm-3m", "property": "surface energy and work function", "of": {"face": "(1 1 1)", "termination": "half a plane of O, with Ba3Pb at 1.57 Å beneath it as cut"}, "method": {"name": "r²SCAN+rVV10 on a slab", "program": "dft", "known_error": "In our r²SCAN tests, work functions were 0.2 eV too low on average and up to 0.7 (37 faces of 16 crystals), and five elements' mean surface energies within 21% of measurement; compounds' are untested."}, "notes": ["The surface stress is rough: in our test on one face of a metal, it went from 0.8 to 1.9 N/m with the mesh and the thickness.", "The cut leaves half of one plane on each side, and a face that ends in a whole plane can have very different values.", "The cut breaks 11.6 Ba–Pb (3.86 Å) and 5.8 Ba–O (2.73 Å) bonds per nm², for the two new faces together.", "The slab is bare and stoichiometric. A learned potential (PET-OMat) chose its cut and starting positions, from which r²SCAN+rVV10 relaxed it. A reconstruction may have been missed, and no other thickness was tried.", "The values leave out spin–orbit coupling."], "caution": "Some of these results are doubtful; see the notes after them.", "structure": {"cell": {"a": 5.453}, "sites": [["Ba", "3c", 0, 0.5, 0.5], ["Pb", "1a", 0, 0, 0], ["O", "1b", 0.5, 0.5, 0.5]], "relaxed_in": "r²SCAN+rVV10", "starting_structure": "a measured one from the Crystallography Open Database", "slab": {"atoms": 50, "thickness_A": 15.7, "surface_cell": {"a": 7.71, "b": 13.36, "gamma": 90.0}}}, "values": {"surface_energy_J_per_m2": 0.79, "work_function_eV": 2.65, "tensile_surface_stress_averaged_over_directions_N_per_m": 0.0, "outer_atoms_move_out_from_slab_middle_A": {"O": -0.55}}, "ground_state": {"method": "r²SCAN+rVV10", "program": "dft", "energy_above_hull_meV_per_atom": 0, "magnetic_order": "none"}, "notes_on_the_results": {"notes": ["Those differ slightly, which adds to the error of any difference between the runs, and can by itself fail a check.", "Another cut of this face gives 0.86 J/m², as the mean of its two sides.", "The remaining notes are on the crystal's structure and ground state.", "The ground state's bands, in r²SCAN+rVV10, touch or overlap only slightly, and that functional can close a real gap."]}, "run_times": {"this_property": ["The learned potential PET-OMat, first guess at the structure, which DFT may not use (5 atoms): 8 s on 4 vCPUs (Intel Xeon).", "The learned potential PET-OMat, screening and relaxations of candidate slabs, 3 runs (at most 112 atoms): from 38 s (1 face) to 3.7 min (7 faces) on 16 vCPUs, summing to 5.1 min.", "r²SCAN+rVV10 relaxation in a fixed cell, 4 runs (cell with vacuum): from 12 s (15 atoms, 49 k-points, 4 steps) to 2.2 min (50 atoms, 15 k-points, 5 steps) on 16 vCPUs, summing to 4.9 min.", "r²SCAN+rVV10 relaxation in a fixed cell (20 atoms, 35 k-points, cell with vacuum, 5 steps): 64 s on 4 vCPUs (Intel Xeon 6975P-C).", "r²SCAN+rVV10 single point, 4 runs: from 15 s (5 atoms, 1,200 k-points) to 56 s (5 atoms, 1,344 k-points) on 4 vCPUs (Intel Xeon), summing to 2.6 min.", "r²SCAN+rVV10 single point, 5 runs: from 38 s (10 atoms, 600 k-points) to 1.9 min (50 atoms, 40 k-points, cell with vacuum) on 16 vCPUs (Intel Xeon), summing to 5.6 min.", "r²SCAN+rVV10 single point (30 atoms, 50 k-points, cell with vacuum): 4.0 min on 16 vCPUs (Intel Xeon).", "Together these used 5.5 vCPU-hours.", "These runs were for 5 cuts of its faces together."]}}